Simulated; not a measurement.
{"series": "Guests making the same hops into vacancies of amorphous Ru₃₇Ta₃₇N₂₆, in which only the guest changes", "guest": "Sb", "host": "amorphous Ru₃₇Ta₃₇N₂₆", "what": "One Sb atom on a site of Ru or Ta, hopping into a vacancy of that site's element beside it. A real glass needn't diffuse by vacancies, which can close up, above all when it's warm.", "method": "Plane-wave PAW DFT in our DFT code, in neutral cells at the host's own lattice, with a Gaussian smearing of 0.1 eV and no vibrational terms. r²SCAN relaxed the atoms to about 0.025 eV/Å, and ran climbing-image elastic bands to 0.06, at the one k-point (¼, ¼, ¼) and without the program's default test that a top has only one unstable direction. Its energies are single points with a search for lower electronic states, on a shifted 2×2×2 mesh, with a smooth cutoff centred on 510 eV, and are extrapolated to no smearing. PBEsol and RPBE have the same structures, scaled to the host's volume in that functional, with no relaxation or search of their own, so a very low barrier can come out negative. They start from r²SCAN's state, or for a foreign guest from V to Ni afresh, with a moment on it.", "search": "The learned potential PET-MAD-S 1.6 tried 24 random vacancies, each with up to three of its nearest like atoms. 21 stayed open at both ends of a hop with a barrier, and each took its easiest such hop. r²SCAN ran 12 of them for the host's own atom, and these are among those that it confirmed. So they aren't a fair sample of all its sites, and probably favour that atom over a guest. A guest starts from that atom's band. The potential also relaxed three bowed paths for it, and r²SCAN ran the lowest that went another way, if that was about as low. Other neighbours' hops, and the vacancy's way back round the guest, weren't tried.", "definitions": "The substitution energy is that of exchanging a host atom for the guest, with both elements as reservoirs. It and the binding count from any lower state to which the host relaxed once its atom was put back (host_settled_by_eV). A vacancy's formation energy is against its own element too. The binding is positive where the guest makes the vacancy cheaper to form. The barrier is the path's top over its start. The activation over the host's own atom is the guest's barrier, less that atom's on the same hop and less the binding. An element's reference is its crystal, relaxed in each functional: rhombohedral Sb; hexagonal close-packed Ru; body-centred cubic Ta. A rate is (kT/h) exp(−barrier/kT), with that prefactor assumed, for a guest that is already at the start. It ignores the hop back, and so is no rate of diffusion. Neighbours lie within 0.45 Å of the sum of the two covalent radii. Charges and volumes are Bader's, and are null where the program warned of unstable basins at or beside the guest, and for Be, whose charges proved erratic. Moments are Hirshfeld's, and in a host that is otherwise no magnet a small one on the cell alone may be an artefact. atoms_near lists those within 3.6 Å of the guest, by their x, y and z from it in Å. band is at the one k-point, and gives each image's distance of the guest from its start in Å, and its energy in eV. Of the other bands, an unfinished one was usually stopped as too high, so its top is no saddle, and one to no well ends under 0.05 eV below its top. band's_warnings are the program's own codes. estimated_change_at_a_relaxed_volume_eV comes from the pressures and the bulk modulus, and isn't included in any value.", "lab_check": "This sort of host hasn't been checked. In metallic glasses, changes between guests in the main method's mean activation over the host's own atom missed those in measured activation energies of diffusion by 105% of their size.", "known_errors": "Sites differ, and one guest's barriers in one host scatter by a median 60% of their mean. A missed path leaves a barrier too high. Twice as many bowed paths from another seed moved 48 barriers by a mean of 0.000 eV (0.0% of their mean size). Going from the one k-point to the mesh moved 1309 barriers of voids and vacancies by a mean of 0.05 eV (5% of their mean size), and a 3×3×3 mesh then moved 16 voids' barriers by a mean of 0.02 eV (1% of their mean size). VASP's r²SCAN, on the same structures, differed from 23 barriers by a mean of 0.005 eV (0.5% of their mean size). The test of a top's order left 13 voids' barriers unchanged, 12 of them in metallic glasses. Three more, in trial cells of nitrides, gave no comparison, as the repeat found a lower start. No larger cell was tried.", "the_host": {"cells": "3 periodic cells with no surface, chosen from four or five for a low energy and no strong Bragg peak, though so small a cell can be partly ordered or demixed. Learned potentials quenched them from the melt (NEP89, under 1 GPa, at about 40 and 100 K/ps), with springs to keep hot anions from pairing. The learned PET-MAD-S 1.6 annealed each briefly and kept whichever of 540 or more local disturbances, swaps of unlike atoms among them, lowered it, and r²SCAN relaxed it to about zero stress. Such a glass can still settle further, and a deposited film can be more porous, less pure or crystalline.", "atoms_in_a_cell": {"N": 28, "Ru": 40, "Ta": 40}, "in_r²SCAN_without_spin": {"density_g_cm3": 13.24, "one_cell's_rough_bulk_modulus_GPa": 230, "states_at_the_Fermi_level_per_eV_and_atom": 0.48, "mean_Bader_charges_e": {"N": -1.59, "Ru": -0.57, "Ta": 1.68}}}, "over_the_hops": {"on_Ru_sites": {"substitution_energy_eV": {"count": 2, "mean": {"r²SCAN": 0.6, "PBEsol": 0.35, "RPBE": 0.59}, "r²SCAN's_range": [0.58, 0.62], "r²SCAN's_standard_error": 0.02, "methods'_agreement_beyond_0.05_eV": {"on_each_member's_sign": {"agree": 2, "disagree": 0}, "on_each_pair's_order": {"agree": 0, "disagree": 0, "too_close_to_tell": 1}}}, "binding_to_the_vacancy_eV": {"count": 1, "mean": {"r²SCAN": -0.11, "PBEsol": -0.06, "RPBE": -0.04}, "methods'_agreement_beyond_0.05_eV": {"on_each_member's_sign": {"agree": 0, "disagree": 0, "too_close_to_tell": 1}}}, "barrier_eV": null, "activation_over_the_host's_own_atom_eV": null}, "on_Ta_sites": {"substitution_energy_eV": {"count": 2, "mean": {"r²SCAN": 2.56, "PBEsol": 2.5, "RPBE": 2.38}, "r²SCAN's_range": [2.3, 2.81], "r²SCAN's_standard_error": 0.26, "methods'_agreement_beyond_0.05_eV": {"on_each_member's_sign": {"agree": 2, "disagree": 0}, "on_each_pair's_order": {"agree": 1, "disagree": 0}}}, "binding_to_the_vacancy_eV": {"count": 2, "mean": {"r²SCAN": 0.4, "PBEsol": 0.42, "RPBE": 0.39}, "r²SCAN's_range": [0.14, 0.66], "r²SCAN's_standard_error": 0.26, "methods'_agreement_beyond_0.05_eV": {"on_each_member's_sign": {"agree": 1, "disagree": 1}, "on_each_pair's_order": {"agree": 1, "disagree": 0}}}, "barrier_eV": {"count": 2, "mean": {"r²SCAN": 0.81, "PBEsol": 0.8, "RPBE": 0.73}, "r²SCAN's_range": [0.71, 0.91], "r²SCAN's_standard_error": 0.1, "methods'_agreement_beyond_0.05_eV": {"on_each_member's_sign": {"agree": 2, "disagree": 0}, "on_each_pair's_order": {"agree": 0, "disagree": 1}}}, "activation_over_the_host's_own_atom_eV": {"count": 2, "mean": {"r²SCAN": -1.1, "PBEsol": -1.18, "RPBE": -1.16}, "r²SCAN's_range": [-1.49, -0.7], "r²SCAN's_standard_error": 0.39, "methods'_agreement_beyond_0.05_eV": {"on_each_member's_sign": {"agree": 2, "disagree": 0}, "on_each_pair's_order": {"agree": 1, "disagree": 0}}}}}, "hops": [{"hop": 1, "cell": 1, "between_sites_of": "Ru", "no_barrier": "From both sites the guest relaxed to within 1 Å of one place, so it makes no hop between them.", "no_binding": "The guest's places with and without the vacancy are 2.1 Å apart, so the difference between two sites would count as binding.", "doubts": ["At the start, the guest lies over 1 Å from its place in the hop of the host's own atom."], "substitution_energy_eV": {"r²SCAN": 0.62, "PBEsol": 0.38, "RPBE": 0.61}, "barrier_of_the_host's_own_atom_eV": {"r²SCAN": 0.83, "PBEsol": 0.74, "RPBE": 0.73}, "vacancy's_formation_energy_with_no_guest_eV": {"PBEsol": 1.61, "RPBE": 1.44}, "in_r²SCAN": {"with_no_vacancy": {"distance_from_the_site_Å": 0.1, "neighbours": {"Ru": {"count": 7, "shortest_Å": 2.53, "mean_Å": 2.8}, "Ta": {"count": 5, "shortest_Å": 2.8, "mean_Å": 2.98}}, "charge_e": -0.12, "volume_Å³": 18.0, "moment_μB": 0.0}, "at_the_start": {"neighbours": {"Ru": {"count": 6, "shortest_Å": 2.56, "mean_Å": 2.85}, "Ta": {"count": 5, "shortest_Å": 2.81, "mean_Å": 3.08}}, "charge_e": -0.15, "volume_Å³": 20.9, "moment_μB": 0.0}}}, {"hop": 2, "cell": 1, "between_sites_of": "Ta", "doubts": ["Some of these results are doubtful; see the notes after them."], "barrier_eV": {"r²SCAN": 0.91, "PBEsol": 0.68, "RPBE": 0.89}, "end_over_start_eV": {"r²SCAN": -0.07, "PBEsol": -0.45, "RPBE": -0.09}, "substitution_energy_eV": {"r²SCAN": 2.3, "PBEsol": 2.29, "RPBE": 2.21}, "binding_to_the_vacancy_eV": {"r²SCAN": 0.14, "PBEsol": -0.07, "RPBE": 0.2}, "activation_over_the_host's_own_atom_eV": {"r²SCAN": -0.7, "PBEsol": -0.69, "RPBE": -0.88}, "barrier_of_the_host's_own_atom_eV": {"r²SCAN": 1.47, "PBEsol": 1.43, "RPBE": 1.57}, "vacancy's_formation_energy_with_no_guest_eV": {"r²SCAN": 2.0, "PBEsol": 2.26, "RPBE": 1.8}, "log10_of_the_hop's_rate_per_s": {"100 °C": {"r²SCAN": 0.7, "PBEsol": 3.7, "RPBE": 0.8, "spread": 3.0}, "400 °C": {"r²SCAN": 6.4, "PBEsol": 8.1, "RPBE": 6.5, "spread": 1.7}}, "in_r²SCAN": {"with_no_vacancy": {"distance_from_the_site_Å": 1.0, "neighbours": {"Ru": {"count": 4, "shortest_Å": 2.57, "mean_Å": 2.68}, "Ta": {"count": 5, "shortest_Å": 2.69, "mean_Å": 2.92}}, "charge_e": -0.17, "volume_Å³": 18.9, "moment_μB": 0.0}, "at_the_start": {"neighbours": {"N": {"count": 1, "shortest_Å": 2.12, "mean_Å": 2.12}, "Ru": {"count": 4, "shortest_Å": 2.49, "mean_Å": 2.65}, "Ta": {"count": 6, "shortest_Å": 2.8, "mean_Å": 3.13}}, "charge_e": 0.61, "volume_Å³": 16.8, "moment_μB": 0.0, "atoms_near": "N -1.39 -1.59 -0.19; Ru -0.17 2.34 0.83; Ru 0.08 1.60 -2.14; Ru 1.28 -0.99 2.17; Ru 1.51 -0.68 -2.16; Ta 2.41 1.39 -0.30; N 0.91 -2.56 0.80; Ta 0.05 -2.58 -1.33; N -2.74 0.84 -0.74; Ta -0.73 0.50 3.10; Ta -1.10 -2.51 1.71; Ta 2.82 -1.67 0.08; N -2.36 -0.40 2.25; Ta -2.73 1.63 1.14; Ru 1.62 1.76 2.53"}, "at_the_top": {"neighbours": {"N": {"count": 1, "shortest_Å": 2.47, "mean_Å": 2.47}, "Ru": {"count": 5, "shortest_Å": 2.5, "mean_Å": 2.75}, "Ta": {"count": 3, "shortest_Å": 3.05, "mean_Å": 3.24}}, "charge_e": 0.43, "volume_Å³": 21.1, "moment_μB": 0.0, "atoms_near": "N -2.13 0.85 0.91; Ru 0.27 2.24 -1.08; Ru 1.81 -1.66 -0.63; Ru 0.09 1.87 1.80; Ru 1.22 0.14 -2.60; N -1.42 -2.17 1.35; Ta 2.57 0.46 1.58; Ta 0.16 -3.13 0.44; Ru 2.78 1.45 -0.81; Ta -2.16 2.75 -0.08"}, "moving_most_across_the_top": "the guest", "at_the_end": {"neighbours": {"Ru": {"count": 6, "shortest_Å": 2.54, "mean_Å": 2.75}, "Ta": {"count": 4, "shortest_Å": 2.83, "mean_Å": 3.11}}, "charge_e": 0.03, "volume_Å³": 20.0, "moment_μB": 0.0}, "jump_Å": 3.15, "neighbours_left_behind": 8, "other_atoms_that_moved_over_1_Å": ["N 1.6"], "band": [[0.0, 0.0], [0.2, 0.11], [0.7, 0.3], [0.9, 0.3], [1.3, 0.58], [1.7], [2.3, 0.66], [3.0, 0.21], [3.1, 0.35], [3.2, 0.03], [3.1, -0.1]], "moved_with_spin": false, "rise_in_the_cell's_pressure_from_start_to_top_GPa": -0.33, "estimated_change_at_a_relaxed_volume_eV": {"barrier": 0.01}}, "notes_on_the_results": {"doubts": ["At the start, a host atom lies over 1 Å from its place in the hop of the host's own atom."]}}, {"hop": 3, "cell": 2, "between_sites_of": "Ta", "doubts": ["Some of these results are doubtful; see the notes after them."], "barrier_eV": {"r²SCAN": 0.71, "PBEsol": 0.91, "RPBE": 0.56}, "end_over_start_eV": {"r²SCAN": 0.62, "PBEsol": 0.88, "RPBE": 0.48}, "substitution_energy_eV": {"r²SCAN": 2.81, "PBEsol": 2.72, "RPBE": 2.55}, "binding_to_the_vacancy_eV": {"r²SCAN": 0.66, "PBEsol": 0.9, "RPBE": 0.59}, "activation_over_the_host's_own_atom_eV": {"r²SCAN": -1.49, "PBEsol": -1.67, "RPBE": -1.45}, "barrier_of_the_host's_own_atom_eV": {"r²SCAN": 1.54, "PBEsol": 1.68, "RPBE": 1.43}, "vacancy's_formation_energy_with_no_guest_eV": {"r²SCAN": 2.91, "PBEsol": 3.19, "RPBE": 2.65}, "log10_of_the_hop's_rate_per_s": {"100 °C": {"r²SCAN": 3.3, "PBEsol": 0.6, "RPBE": 5.3, "spread": 4.7}, "400 °C": {"r²SCAN": 7.8, "PBEsol": 6.3, "RPBE": 8.9, "spread": 2.6}}, "in_r²SCAN": {"with_no_vacancy": {"distance_from_the_site_Å": 0.3, "neighbours": {"N": {"count": 1, "shortest_Å": 2.46, "mean_Å": 2.46}, "Ru": {"count": 3, "shortest_Å": 2.58, "mean_Å": 2.66}, "Ta": {"count": 4, "shortest_Å": 2.95, "mean_Å": 3.15}}, "charge_e": 0.33, "volume_Å³": 24.0, "moment_μB": 0.0}, "at_the_start": {"neighbours": {"N": {"count": 1, "shortest_Å": 2.52, "mean_Å": 2.52}, "Ru": {"count": 3, "shortest_Å": 2.56, "mean_Å": 2.69}, "Ta": {"count": 3, "shortest_Å": 3.05, "mean_Å": 3.11}}, "charge_e": 0.33, "volume_Å³": 25.1, "moment_μB": 0.0, "atoms_near": "N 0.94 2.10 1.03; Ru 0.44 0.26 -2.50; Ru -2.08 0.54 -1.45; N -0.72 -2.63 -0.47; Ru -0.93 2.75 0.06; N 2.98 -0.20 0.48; Ta -2.34 -1.89 0.54; Ta -2.71 1.06 1.04; Ta 2.77 0.79 -1.37; N -2.34 -0.69 2.24; Ru -1.63 -1.93 -2.18"}, "at_the_top": {"neighbours": {"Ru": {"count": 4, "shortest_Å": 2.5, "mean_Å": 2.76}, "Ta": {"count": 3, "shortest_Å": 2.94, "mean_Å": 3.2}}, "charge_e": 0.27, "volume_Å³": 26.3, "moment_μB": 0.0}, "moving_most_across_the_top": "N, 2.7 Å from the guest", "at_the_end": {"neighbours": {"N": {"count": 1, "shortest_Å": 2.11, "mean_Å": 2.11}, "Ru": {"count": 5, "shortest_Å": 2.52, "mean_Å": 2.64}, "Ta": {"count": 4, "shortest_Å": 3.33, "mean_Å": 3.39}}, "charge_e": 0.73, "volume_Å³": 18.6, "moment_μB": 0.0}, "jump_Å": 2.38, "neighbours_left_behind": 4, "other_atoms_that_moved_over_1_Å": [], "band": [[0.0, 0.0], [0.3, 0.17], [0.6, 0.71], [1.4, 0.68], [2.2, 0.52], [2.2, 0.36], [2.5, 0.08], [2.5, 0.21], [2.4, 0.68]], "band's_warnings": ["neb_end_point"], "moved_with_spin": false, "rise_in_the_cell's_pressure_from_start_to_top_GPa": 1.51, "estimated_change_at_a_relaxed_volume_eV": {"barrier": -0.07}}, "notes_on_the_results": {"doubts": ["The end lies under 0.05 eV below the top, on the band or in the single points, so the guest may fall straight back.", "At the start, a host atom lies over 1 Å from its place in the hop of the host's own atom."]}}, {"hop": 4, "cell": 3, "between_sites_of": "Ru", "no_barrier": "From both sites the guest relaxed to within 1 Å of one place, so it makes no hop between them.", "substitution_energy_eV": {"r²SCAN": 0.58, "PBEsol": 0.32, "RPBE": 0.57}, "binding_to_the_vacancy_eV": {"r²SCAN": -0.11, "PBEsol": -0.06, "RPBE": -0.04}, "barrier_of_the_host's_own_atom_eV": {"r²SCAN": 2.09, "PBEsol": 2.05, "RPBE": 1.98}, "vacancy's_formation_energy_with_no_guest_eV": {"r²SCAN": 0.49, "PBEsol": 0.74, "RPBE": 0.46}, "in_r²SCAN": {"with_no_vacancy": {"distance_from_the_site_Å": 0.1, "neighbours": {"Ru": {"count": 5, "shortest_Å": 2.69, "mean_Å": 2.91}, "Ta": {"count": 7, "shortest_Å": 2.79, "mean_Å": 3.05}}, "charge_e": -0.3, "volume_Å³": 20.3, "moment_μB": 0.0}, "at_the_start": {"neighbours": {"Ru": {"count": 4, "shortest_Å": 2.73, "mean_Å": 2.9}, "Ta": {"count": 6, "shortest_Å": 2.77, "mean_Å": 2.99}}, "charge_e": -0.37, "volume_Å³": 22.2, "moment_μB": 0.0, "atoms_near": "N 0.48 -2.55 -0.82; Ru -0.92 -1.51 -2.07; Ru -1.31 2.34 0.66; Ta -1.99 0.13 1.93; Ta 1.20 2.48 -0.54; Ta 0.68 -1.00 2.55; Ta -1.17 1.57 -2.12; N 1.00 1.36 -2.40; Ru 0.55 1.61 2.51; Ru -2.97 0.33 -0.66; Ta -1.38 -2.87 0.19; N 2.61 -1.50 1.66; Ta 1.88 -1.95 -2.14; N -0.19 -2.86 1.94; Ta 1.55 -3.11 0.84"}}}], "run_times": ["r²SCAN relaxations and elastic bands in our DFT code, for a hop into a vacancy, 4 runs (107 atoms): 36 to 71 s each on one H200.", "searches for lower electronic states, and single points in r²SCAN, PBEsol and RPBE, in our DFT code, 6 runs (107 to 108 atoms): 45 to 153 s each on one H200.", "a search for paths on the learned potential PET-MAD-S 1.6, 4 runs (107 atoms): 65 to 784 s each on 4 vCPUs (AMD EPYC).", "r²SCAN relaxations and elastic bands in our DFT code, for a hop into a vacancy, 4 runs (107 atoms): 21 to 123 s each on one H100.", "searches for lower electronic states, and single points in r²SCAN, PBEsol and RPBE, in our DFT code, 9 runs (107 to 108 atoms): 48 to 144 s each on one H100.", "r²SCAN relaxations in our DFT code, of a guest on the host's site, 4 runs (108 atoms): 269 to 648 s each on 8 vCPUs (AMD EPYC 9755).", "r²SCAN relaxation of an element's crystal in our DFT code, 3 runs (1 to 2 atoms): 11 to 18 s each on 8 vCPUs (AMD EPYC).", "PBEsol relaxation of an element's crystal in our DFT code, 3 runs (1 to 2 atoms): 8 to 12 s each on 8 vCPUs (AMD EPYC).", "RPBE relaxation of an element's crystal in our DFT code, 3 runs (1 to 2 atoms): 8 to 16 s each on 8 vCPUs (AMD EPYC)."]}